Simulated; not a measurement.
{"formula": "ScMg2Zn3", "space_group": "P4/mmm", "property": "plasma frequency and Fermi velocity", "method": {"name": "r²SCAN", "program": "The DFT code and BoltzTraP2 26.3.1", "known_error": "In our tests on 28 metals, its plasma frequencies missed the measured ones by 13% in the median and were mostly too high, most of all in the magnets Fe and FeSn, at 1.7 and 2.6 times the measured."}, "notes": ["BoltzTraP2 interpolated the bands from 3087 irreducible k-points. The sums over the Fermi surface are at 300 K, without spin–orbit coupling. The plasma frequency is Drude's, unscreened. All electrons are taken to have one mean free path λ, which isn't calculated. Correlations that make electrons heavier are left out.", "These are the figures of the magnetic order that is given, and can change much with that order."], "caution": "The crystal's structure or ground state is in some doubt; see the notes after the results.", "values": {"plasma_frequency_eV": 5.46, "rms_fermi_velocity_1e5_m_per_s": 6.94, "resistivity_times_mean_free_path_1e-16_ohm_m2": 12.7, "lowest_plasma_frequency_eV": 5.0, "highest_plasma_frequency_eV": 5.68, "resistivity_times_mean_free_path_along_best_axis_1e-16_ohm_m2": 12.4, "resistivity_times_mean_free_path_along_worst_axis_1e-16_ohm_m2": 13.4, "spin_polarisation_of_current_percent": -10}, "structure": {"cell": {"a": 3.22, "c": 10.209}, "sites": [["Sc", "1a", 0, 0, 0], ["Mg", "2g", 0, 0, 0.3357], ["Zn", "1d", 0.5, 0.5, 0.5], ["Zn", "2h", 0.5, 0.5, 0.1731]], "relaxed_in": "r²SCAN", "starting_structure": "a calculated one from the Alexandria database"}, "ground_state": {"method": "r²SCAN", "program": "dft", "energy_above_hull_meV_per_atom": 64, "magnetic_order": "ferromagnetic", "kind_of_order_is_decided_in_this_method": false}, "notes_on_the_results": {"notes": ["The plasma frequency is 5.68 eV in the ab plane and 5.00 along c, with a root mean square of 5.46.", "The resistivity times λ is 12.4 × 10⁻¹⁶ Ω m² in the ab plane and 13.4 along c, with a harmonic mean of 12.7.", "The mean plasma frequency is 3.66 eV for the majority spin and 4.06 eV for the minority spin, which add in squares. In these sums the two spins have 0.24 and 0.18 states per eV and atom, with root-mean-square velocities of 6.12 and 7.94 × 10⁵ m/s. With one relaxation time, the current's spin polarisation is 10%, in favour of the minority spin.", "The remaining notes are on the crystal's structure and ground state.", "The magnetic order is undecided, since the lowest states are too close to rank with confidence. DFT often gives a metal weak moments that the real one lacks, so this one's may not be real."]}, "run_times": {"this_property": ["r²SCAN single point with band energies, 10 runs (6 atoms, 968 k-points, spin-polarised): from 9 s (bands at 320 k-points) to 43 s (bands at 1,543 k-points) on 16 vCPUs, summing to 3.4 min.", "BoltzTraP2, band interpolation and Boltzmann transport, 5 runs (6 atoms, 10 bands): from 16 s (198 irreducible k-points) to 88 s (3,087 irreducible k-points) on 4 vCPUs (Intel Xeon), summing to 2.9 min.", "Together these used 65 vCPU-minutes."]}}